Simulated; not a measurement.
{"formula": "AgZnPO4", "space_group": "P2_1/c", "property": "effective masses", "method": {"name": "r²SCAN without spin–orbit coupling or phonons, as the bare bands' conductivity masses, averaged over each edge's carriers at 300 K", "program": "The DFT code and BoltzTraP2 26.3.1"}, "notes": ["A carrier's mass is the harmonic mean over directions.", "The distance to the next band is the least at one k-point, among the states within 0.1 eV of the edge.", "Coordinates of k are in the reciprocal axes of the conventional cell.", "The remaining notes are on the crystal's structure and ground state.", "r²SCAN puts Cu's and Ag's filled d levels too high, so such a compound's gap is typically 0.8 to 1.5 eV too narrow, and can close."], "caution": "Some of these results are doubtful; see the notes after them.", "values": {"electron_mass_mₑ": 0.49, "electron_masses_by_direction_mₑ": {"normal to the ab plane": 0.44, "along a": 0.49, "along b": 0.55}, "electron_density_of_states_mass_mₑ": 0.48, "effective_density_of_conduction_states_at_300_K_per_cm3": 8.4e+18, "conduction_bottom_at": "Γ", "distance_to_the_next_conduction_band_eV": 1.04, "hole_mass_mₑ": 4.8, "hole_masses_by_direction_mₑ": {"at 5° from the normal to the ab plane": 3.7, "along b": 4.3, "at 5° from a": 8.5}, "hole_density_of_states_mass_mₑ": 6.6, "effective_density_of_valence_states_at_300_K_per_cm3": 4.3e+20, "valence_top_at": "zone-boundary point k = (0.5, 0, 0)", "distance_to_the_next_valence_band_eV": 0.0}, "structure": {"cell": {"a": 5.118, "b": 10.449, "c": 8.874, "beta": 124.1}, "sites": [["Ag", "4e", 0.1709, 0.1056, 0.4841], ["Zn", "4e", 0.343, 0.6579, 0.5263], ["P", "4e", 0.3856, 0.106, 0.2065], ["O", "4e", 0.0711, 0.122, 0.1905], ["O", "4e", 0.3506, 0.6711, 0.1156], ["O", "4e", 0.351, 0.1646, 0.0376], ["O", "4e", 0.4779, 0.537, 0.7238]], "relaxed_in": "r²SCAN", "starting_structure": "a measured one from the Crystallography Open Database"}, "ground_state": {"method": "r²SCAN", "program": "dft", "energy_above_hull_meV_per_atom": 0, "magnetic_order": "none"}, "notes_on_the_results": {"notes": ["The remaining notes are on the crystal's structure and ground state.", "Learned potentials relaxed some other structures of this formula and put them higher, and DFT didn't calculate them, so one may still be lower."], "on_the_method": {"known_error": "We have no test on bands as narrow as its holes', whose masses depend strongly on the functional, and whose real carriers often hop as small polarons, while in our tests the electrons' masses of 12 semiconductors were 8% off HSE06's."}}, "run_times": {"this_property": ["r²SCAN single point with band energies, 5 runs (28 atoms, 36 k-points): from 11 s (bands at 52 k-points) to 65 s (bands at 320 k-points) on 16 vCPUs (AMD EPYC), summing to 3.5 min.", "BoltzTraP2, band interpolation and Boltzmann transport (28 atoms, 7 bands, 560 irreducible k-points): 5 s on 4 vCPUs (AMD EPYC).", "Together these used 57 vCPU-minutes."]}}